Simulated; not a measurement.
{"material": "amorphous Si₄₅N₃₀C₂₅ at 2.381 g/cm³", "nominal_atomic_percent": {"C": 25.0, "N": 30.0, "Si": 45.0}, "how_its_cells_were_made": "Learned potentials (NEPs) cooled 6 melts of about 100 atoms (starting temperature 3500 to 4100 K) at 7.8 to 36 K/ps, at the stated density. Of several coolings of each, the amorphous one of lowest energy was annealed by the learned potential PET-MAD. The amorphous ones were 1 from NEP89 and 5 from the NEP fitted to PBEsol. VASP, in r²SCAN+rVV10 without spin, then relaxed each glass's atoms at 0 K. Springs hindered gas molecules from forming while it was hot. The density is an input. So fast a quench leaves far more dangling bonds than a real film has, and the composition may really crystallise or unmix.", "cell": "Number 4 of 6. One cell's values scatter about the glass's.", "atoms_in_the_cell": {"C": 25, "N": 30, "Si": 45}, "structure": {"method": "A learned potential's quench, last relaxed in r²SCAN+rVV10 by our DFT code.", "cubic_cell_side_angstrom": 11.144, "positions_angstrom": {"C": [[5.59, 7.94, 6.08], [8.33, 2.42, 4.05], [3.05, 3.65, 5.06], [6.08, 10.65, 10.51], [9.51, 9.88, 0.27], [4.49, 10.39, 1.91], [8.36, 5.86, 5.52], [2.0, 2.36, 2.64], [4.24, 9.92, 4.87], [2.8, 0.98, 5.24], [7.73, 8.1, 9.41], [6.94, 5.15, 2.53], [5.26, 1.63, 3.86], [6.49, 8.2, 0.78], [2.61, 7.01, 5.14], [3.93, 5.19, 7.64], [9.66, 4.5, 2.64], [6.86, 3.72, 1.75], [5.06, 2.24, 7.26], [3.8, 10.38, 7.74], [4.43, 8.14, 9.27], [4.83, 7.38, 3.12], [9.55, 2.98, 7.05], [6.84, 5.16, 7.75], [6.56, 10.2, 7.5]], "N": [[0.31, 0.69, 10.77], [2.66, 1.08, 2.42], [9.26, 5.38, 8.76], [7.34, 0.38, 2.12], [0.02, 2.66, 4.62], [9.89, 9.92, 1.78], [3.08, 1.21, 10.5], [10.79, 5.63, 0.11], [2.23, 7.74, 7.93], [0.05, 7.08, 5.58], [7.34, 10.67, 4.78], [0.7, 2.61, 1.89], [1.23, 9.74, 6.42], [5.02, 1.69, 0.93], [11.1, 7.14, 2.74], [9.94, 0.23, 5.82], [8.87, 8.77, 6.52], [8.92, 7.3, 1.41], [1.29, 4.92, 3.36], [1.46, 10.0, 9.62], [5.4, 3.49, 9.92], [10.74, 3.13, 9.93], [5.79, 0.68, 9.63], [7.23, 5.61, 10.81], [9.97, 10.18, 8.51], [9.39, 1.8, 1.11], [9.33, 8.69, 4.18], [5.27, 5.35, 5.07], [0.65, 1.09, 8.1], [4.33, 4.33, 2.52]], "Si": [[8.9, 10.02, 5.26], [2.9, 10.55, 6.12], [5.13, 8.98, 7.67], [8.3, 4.77, 3.94], [2.78, 9.21, 8.79], [10.65, 2.39, 8.32], [9.87, 8.4, 2.62], [5.31, 3.94, 8.06], [0.07, 3.66, 3.15], [7.31, 6.54, 1.24], [11.06, 10.8, 7.14], [8.89, 0.15, 1.36], [5.95, 8.82, 10.19], [7.7, 6.19, 9.17], [2.79, 3.96, 3.23], [10.28, 6.02, 1.63], [4.76, 1.88, 10.3], [9.72, 2.04, 5.39], [10.29, 4.8, 9.99], [8.33, 9.38, 8.07], [10.8, 10.31, 10.08], [6.43, 4.15, 11.1], [8.62, 2.93, 2.23], [1.64, 0.59, 9.66], [1.44, 7.92, 6.35], [7.03, 1.0, 3.84], [10.98, 2.11, 0.43], [6.44, 6.18, 6.13], [3.49, 0.62, 1.03], [5.14, 8.65, 1.97], [6.07, 9.78, 5.61], [8.25, 8.56, 0.04], [3.6, 5.27, 5.81], [3.84, 0.25, 3.65], [5.96, 0.06, 1.1], [1.01, 6.53, 4.1], [5.28, 2.83, 2.37], [5.29, 5.62, 3.32], [9.48, 7.48, 5.49], [4.24, 2.23, 5.55], [1.71, 2.33, 4.77], [4.19, 8.02, 4.72], [3.59, 6.73, 8.37], [8.64, 4.61, 7.23], [5.4, 0.51, 7.96]]}}, "density": {"method": "It's an input.", "g_per_cm3": 2.38}, "pressure": {"method": "The static pressure at that density, in r²SCAN+rVV10 by our DFT code.", "known_error": "It was within 1.5 GPa of VASP's in 19 films. It depends on the quench, and isn't a prediction of a deposited film's stress.", "caution": "Some of these results are doubtful; see the notes after them.", "gpa": -11.5, "notes_on_the_results": {"caution": ["At this density the quenched network is strongly stretched, so the values below aren't those of a film that is free of stress."]}}, "thermal_conductivity": {"method": "Calculated by the harmonic theory of Allen and Feldman, in r²SCAN+rVV10 without spin, by our plane-wave PAW DFT code. That relaxed the cell's atoms again at its volume, to 0.003 eV/Å, and found its force constants by perturbation theory, at 500 eV and the k-point (¼, ¼, ¼). They were interpolated to 4×4×4 wavevectors, with the long-ranged forces of the Born charges. A mode's diffusivity sums its couplings to the others by the heat flux, and we gave that sum's delta function a Gaussian's standard deviation of 1.7 meV, which is four spacings of the lower half of the modes. The modes have Bose–Einstein statistics, and the structure is frozen at every temperature. Anharmonicity, the long free paths of sound waves, any electrons' heat and a film's interfaces are left out.", "known_error": "It failed its check, and can read far too low. For 17 films of silicon nitride, silicon and carbon at room temperature, it gave a median 0.7 of the measured value, and 0.4 to 1.0 for eight in ten. It told them apart no better than one constant does. Hydrogenated silicon came out at a third of the measured value, and a bulk diamond-like carbon at under a tenth. Three carbon films read 0.8 to 1.5 at room temperature, and 0.4 to 0.9 at 100 K.", "cautions": ["Some of these results are doubtful; see the notes after them."], "at_300_k_w_per_m_k": 1.16, "along_x_y_and_z_at_300_k_w_per_m_k": [1.04, 1.27, 1.16], "by_temperature_w_per_m_k": {"100 K": 0.455, "150 K": 0.719, "200 K": 0.914, "250 K": 1.06, "300 K": 1.16, "400 K": 1.29, "500 K": 1.36, "600 K": 1.41}, "notes_on_the_results": {"cautions": ["In this cell, halving or doubling the Gaussian changes the value at 100 K by 21%."]}}, "dielectric_response": {"method": "Perturbation theory in r²SCAN+rVV10 by our DFT code, on a shifted 2×2×2 mesh, with the ions' part from the harmonic modes at Γ. One soft mode can dominate that part in a cell.", "known_error": "These weren't checked against measurements, and defect levels in a quenched cell's gap can inflate them. In 16 cells the electronic constant was a median 7% above that of a method in VASP, and the static one 11%.", "electronic_dielectric_constant": 5.21, "static_dielectric_constant": 8.95, "mean_born_charges_e": {"C": -2.16, "N": -2.57, "Si": 2.91}}, "notes_on_the_results": {"remarks": ["The cells that count have small voids, as 3% of their volume lies over 2.5 Å from any atom."]}, "run_times": ["r²SCAN+rVV10 relaxation, perturbation theory with a field and Allen–Feldman sums in our DFT code (100 atoms): 593 s on 16 vCPUs (AMD EPYC)."]}